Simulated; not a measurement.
{"formula": "La2Au12Al7", "space_group": "P-6", "property": "relaxed structure and formation energy", "method": {"name": "r²SCAN", "program": "our DFT code", "known_error": "On alloys and other crystals with few anions or none in our tests, it missed measured formation enthalpies by 0.05 eV per atom and volumes by 1.5% on average. Its competing phases and elements may have used any of our builds. Put on one zero, their energies agreed within 0.13 meV per atom in nine of ten, but about one magnetic run in fifty ended in another state."}, "notes": ["A learned potential took the relaxation's first steps, and DFT finished it. No distortion of lower symmetry was looked for, except any that an order of spins or orbitals brings, so the crystal may be unstable against one.", "The values with spin–orbit coupling rest on a further run, with no atom moved. All the others leave it out. In our tests on six compounds, our DFT code and VASP differed by 0.01 eV per atom on average in the coupling's effect on the formation energy.", "The hull is built from a list of measured and predicted phases of these elements, in the same method. Most of those were relaxed by a learned potential and then loosely by DFT, which in a few left the potential's cell as it was.", "In our tests the cohesive energies of 22 transition metals missed by 0.4 eV per atom on average, and a compound carries its elements' errors in proportion.", "The states at the Fermi level are averaged over about 0.1 eV.", "A label such as La1 counts that element's sites, in the structure's order.", "The formation energy is relative to double hcp La, fcc Au and fcc Al.", "Our list of phases has no other structure of this formula, so none was compared."], "structure": {"cell": {"a": 10.168, "c": 4.387}, "sites": [["La", "1a", 0, 0, 0], ["La", "1d", "1/3", "2/3", 0.5], ["Au", "3j", 0.165, 0.3974, 0], ["Au", "3j", 0.3712, 0.1711, 0], ["Au", "3k", 0.016, 0.7661, 0.5], ["Au", "3k", 0.563, 0.4312, 0.5], ["Al", "1e", "2/3", "1/3", 0], ["Al", "3j", 0.0231, 0.5531, 0], ["Al", "3k", 0.2756, 0.0079, 0.5]], "relaxed_in": "r²SCAN", "before_relaxation": {"source": "a calculated one from the Alexandria database", "space_group": "P-6", "cell": {"a": 10.344, "c": 4.348}, "sites": [["La", "1a", 0, 0, 0], ["La", "1d", "1/3", "2/3", 0.5], ["Au", "3j", 0.1527, 0.402, 0], ["Au", "3j", 0.3768, 0.1763, 0], ["Au", "3k", 0.0223, 0.7679, 0.5], ["Au", "3k", 0.5617, 0.4356, 0.5], ["Al", "1e", "2/3", "1/3", 0], ["Al", "3j", 0.0319, 0.5731, 0], ["Al", "3k", 0.2712, 0.015, 0.5]]}}, "values": {"formation_energy_eV_per_atom": -0.572, "energy_above_hull_meV_per_atom": 15, "cohesive_energy_eV_per_atom": 4.1, "band_gap_eV": 0.0, "states_at_fermi_level_per_eV_per_atom": 0.38, "unenhanced_sommerfeld_coefficient_mJ_per_K2_per_mol_of_atoms": 0.9, "density_g_per_cm3": 11.97, "volume_Å3_per_atom": 18.7, "magnetic_order": "none", "formation_energy_with_spin_orbit_eV_per_atom": -0.595, "band_gap_with_spin_orbit_eV": 0.0, "states_at_fermi_level_with_spin_orbit_per_eV_per_atom": 0.38, "dimensions_of_bonding": 3, "is_polar": false, "nearest_neighbours_Å": {"Au–Al": 2.55, "La–Au": 3.25}, "neighbours": {"La1": "12 Au (3 at 3.27, 6 at 3.30 and 3 at 3.52 Å) and 6 Al at 3.53 Å", "La2": "9 Au (6 at 3.25 and 3 at 3.83 Å) and 9 Al (6 at 3.53 and 3 at 3.80 Å)", "Au1": "4 Al (1 at 2.58, 1 at 2.62 and 2 at 2.71 Å), 3 Au (2 at 2.93 and 1 at 2.97 Å) and 3 La (2 at 3.25 and 1 at 3.52 Å)", "Au2": "5 Al (4 at 2.61 to 2.74 and 1 at 3.11 Å), 7 Au at 2.92 to 3.23 Å and 1 La at 3.27 Å", "Au3": "4 Al (1 at 2.55, 1 at 2.70 and 2 at 3.11 Å), 5 Au (1 at 2.90, 2 at 2.92 and 2 at 2.93 Å) and 3 La (2 at 3.30 and 1 at 3.83 Å)", "Au4": "5 Al (1 at 2.59, 2 at 2.61 and 2 at 2.82 Å) and 7 Au at 2.90 to 3.23 Å [distorted cuboctahedron]", "Al1": "9 Au (3 at 2.61 and 6 at 2.82 Å)", "Al2": "8 Au (5 at 2.58 to 2.74 and 3 at 3.11 Å), 3 Al (1 at 3.17 and 2 at 3.52 Å) and 2 La at 3.53 Å", "Al3": "7 Au at 2.55 to 2.71 Å, 2 Al at 3.52 Å and 2 La at 3.53 Å"}, "lowest_mixture_of_other_formulas": [{"formula": "La2Au6Al3", "space_group": "R-3c", "share_of_atoms": 0.524, "formation_energy_eV_per_atom": -0.79, "structure_is_by_analogy": true}, {"formula": "Au7Al4", "space_group": "P2_1/m", "share_of_atoms": 0.419, "formation_energy_eV_per_atom": -0.349, "structure_is_from": "our own calculations"}, {"formula": "AuAl2", "space_group": "Fm-3m", "share_of_atoms": 0.057, "formation_energy_eV_per_atom": -0.483, "structure_is_from": "the Materials Project"}], "energy_above_that_mixture_meV_per_atom": 15}, "notes_on_the_results": {"notes": ["No lower state came from starting with parallel spins."]}, "run_times": {"relaxation_and_ground_state": ["The learned potential PET-MAD, first guess at the structure, which DFT may not use (21 atoms): 24 s on 4 vCPUs (AMD EPYC).", "Our DFT code, r²SCAN single point, 2 runs (21 atoms): 30 s (128 k-points, light settings) and 70 s (54 k-points, spin-polarised) on 4 vCPUs (Intel Xeon).", "Our DFT code, r²SCAN single point, 3 runs (21 atoms): from 9 s to 16 s (both of those: 128 k-points, spin-polarised, light settings) on 16 vCPUs, summing to 38 s.", "Our DFT code, r²SCAN relaxation, 2 runs (21 atoms): 22 s (144 k-points, 6 steps) and 22 s (275 k-points, 5 steps) on 16 vCPUs (AMD EPYC).", "Our DFT code, r²SCAN single point with band energies (21 atoms, 144 k-points, bands at 104 k-points): 29 s on 16 vCPUs (AMD EPYC).", "Our DFT code, r²SCAN single point with density of states (21 atoms, 63 k-points, 504-point k-mesh for the density of states): 23 s on 16 vCPUs (Intel Xeon).", "Our DFT code, r²SCAN+SOC single point with density of states (21 atoms, 63 k-points, 504-point k-mesh for the density of states): 52 s on 16 vCPUs (AMD EPYC).", "Together these used 58 vCPU-minutes."]}}